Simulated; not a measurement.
{"formula": "ScAuSn", "space_group": "F-43m", "property": "point defect", "of": {"defect": "Sn vacancy"}, "method": {"name": "r²SCAN supercell at one k-point, searched from several starting structures in PBEsol, corrected for its size, and set against HSE06's band edges", "program": "VASP 6.6.1, with our DFT code for the band edges and the permittivity, and pydefect 0.10.1 for the correction", "known_error": "Seven anion vacancies' levels were 0.6 eV from measured ones on average; formation energies were 0.5 eV off for Schottky and Frenkel pairs, nearly all in halides, and a like calculation of neutral oxygen vacancies was 0.8 eV off."}, "notes": ["The remaining notes are on the crystal's structure and ground state.", "In an intermetallic compound, boride, carbide or silicide of a transition metal, the gap in r²SCAN can be too wide as well as too narrow.", "With spin–orbit coupling a gap in r²SCAN is usually too narrow, so it needn't be nearer the real one than the gap without."], "structure": {"cell": {"a": 6.464}, "sites": [["Sc", "4a", 0, 0, 0], ["Au", "4c", 0.25, 0.25, 0.25], ["Sn", "4b", 0.5, 0.5, 0.5]], "relaxed_in": "r²SCAN", "starting_structure": "a measured one from the Crystallography Open Database"}, "values": {"host_band_gap_eV": 0.31, "stable_charges": [0, -1], "transition_levels": [{"charges": "0/-1", "above_valence_band_eV": 0.1, "below_conduction_band_eV": 0.21}], "formation_energy_with_fermi_level_at_valence_band_top_eV": {"+2": 3.25, "+1": 3.0, "0": 2.92, "-1": 3.02, "-2": 3.5, "-3": 4.04, "-4": 4.59}, "formation_energy_with_fermi_level_in_mid_gap_eV": 2.87, "growth_for_these_energies": {"favours_the_defect": "most", "chemical_potentials_from_elements_at_0_K_eV": {"Sn": -0.84}, "in_equilibrium_with": ["solid ScAu from the Materials Project"]}, "opposite_growth": {"chemical_potentials_from_elements_at_0_K_eV": {"Sn": 0.0}, "in_equilibrium_with": ["elemental Sn"], "adds_to_formation_energy_eV": 0.84}, "unpaired_electrons": {"0": null, "-1": 3}}, "ground_state": {"method": "r²SCAN", "program": "our DFT code", "energy_above_hull_meV_per_atom": 0, "magnetic_order": "none"}, "notes_on_the_results": {"notes": ["Charges from +4 to −4 were calculated, in a supercell of 48 atoms whose images lie 11.2 Å apart. There, at one mean-value k-point, away from Γ, VASP relaxed 20 defect structures with PBEsol, and then, with r²SCAN, the best at each charge that the defect held. A relaxation stops, often at its first step in the second functional, once it is predicted to gain under 4 meV more in the first or 8 meV in the second, and that gain is counted. One that runs out of steps may have up to 50 meV left. The size correction (after Kumagai and Oba) uses a static permittivity of 19.9.", "Aligned by the mean electrostatic potential, HSE06's valence-band top lies 0.01 eV below r²SCAN's, and its conduction-band bottom 0.07 eV above r²SCAN's, whose gap is 0.23 eV with the supercell's settings. These values leave out spin–orbit coupling, which narrows the ground state's gap by 0.14 eV. Unless it is said below, a deep level stays put while those edges move, so its depth changes by that edge's shift.", "No positive state was found to be stable in the gap (though the crossing (+1/0) lies only 0.08 eV inside the valence band).", "At a charge of 0, its 4 nearest Au (at first 2.80 Å away) move by under 0.05 Å on average, and its 6 nearest Sc (at first 3.23 Å away) move about 0.05 Å inwards. At a charge of −1, with three unpaired electrons and 57% of the atoms' spin on six Sc, its 4 nearest Au (at first 2.80 Å away) move by under 0.05 Å on average, and its 6 nearest Sc (at first 3.23 Å away) move about 0.05 Å inwards.", "The spin isn't settled, since with two unpaired electrons the charge of 0 lies only about 0.02 eV higher than with none. Not every starting structure settled in the search for a distortion that traps a hole at a charge of −2, so a lower state at a charge of −1 may have been missed.", "At a charge of −2, −3 and −4, where it isn't stable, the last carriers may be the band's own, which only so small a cell holds near the defect. The size correction reaches 2.2 eV, so the energy at a charge of −4 is less sure. Each charge's spin was chosen at a k-point that splits degenerate levels, and in PBEsol unless another came close there, so a higher one may be the true one."]}, "run_times": {"this_property": ["Our DFT code, r²SCAN single point (3 atoms, 5×5×5 k-mesh): 7 s on 4 vCPUs (AMD EPYC).", "Our DFT code, HSE06 single point with band energies (3 atoms, 6×6×6 k-mesh, bands at 1 k-point): 11 s on 16 vCPUs (AMD EPYC).", "Our DFT code, r²SCAN single point with band energies (3 atoms, 7×7×7 k-mesh, bands at 4 k-points): 8 s on 4 vCPUs (AMD EPYC).", "Our DFT code, r²SCAN DFPT Γ-point phonons, permittivity and Born charges with their ground state (3 atoms, 7×7×7 k-mesh, further k-points of its own for the field's response): 19 s on 4 vCPUs (AMD EPYC).", "pydefect, finite-size charge corrections, 25 runs: 2 to 3 s each on 4 vCPUs, summing to 54 s.", "Its runs, timed or not, include those on the perfect crystal, and any on an element, but not those behind its hull of competing phases."]}}